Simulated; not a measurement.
{"step": "CH3NC* → CH2NC* + H*", "face": "C54-TiSi₂(131)", "about": "Part of a network of reactions for the thermal atomic layer deposition of TiSi2 on itself. The slab was cut from the crystal at rev-vdW-DF2's lattice (a = 4.805, b = 8.267, c = 8.541 Å), and is 7.5 Å thick, with its lowest 50% of atoms held and Si and Ti outermost. In rev-vdW-DF2 its surface energy is 10% above that of the lowest face that was tried, (111), at chemical potentials midway between those of the film's equilibria with its two neighbouring solids. In rev-vdW-DF2's tests of this slab with Cl, CO and an adatom, a finer k-mesh than the energies' moved an energy of adsorption by up to 0.01 eV (0.8%), a wider cell (where the site was the same) by 0.008 eV (0.5%), and more held layers by 0.01 eV (0.7%), where the percentages are of those energies' mean size. By rev-vdW-DF2's static energies this ending would take up more Si even at the film's Si-poor limit, so a lone fragment here binds to a face that would probably be partly covered. The film is taken to be this form of the crystal, though it may grow in another, or be amorphous.", "method": "Plane-wave PAW DFT in our DFT code. rev-vdW-DF2 made the structures and vibrations, from starts that learned potentials proposed, and r²SCAN+rVV10, optB88-vdW and RPBE are single points on those structures. optB88-vdW is close kin to rev-vdW-DF2, so their agreement shows little, and RPBE has no dispersion, so it binds large fragments too weakly. A star marks what is adsorbed. Each fragment is alone in its cell on a clean face, where a film that grows is crowded and rough. Energies are electronic, with no zero-point energy unless they say so. The slab is Ti24Si48, with its lowest 36 atoms held, in a cell of 1.11 nm² by 25 Å, with a dipole correction. Its k-mesh is 2×2 shifted for structures and 3×3 shifted for energies, which are extrapolated from a Gaussian smearing of 0.2 eV. Each energy had a search for lower electronic states. rev-vdW-DF2's also tested for a magnet, and the other methods have spin only where it found one. Wavenumbers are with the slab held still, so by the reduced mass the stretch of a bond to one of its atoms is too low, by up to about half where that atom is much the lighter. Reactants and products are each at their lowest found, and apart, from runs that aren't among those timed here. Atoms count as bonded within 1.22 times the sum of their covalent radii plus 0.1 Å, and hollows of different stacking aren't told apart.", "search": "The learned potential PET-MAD began 18 scans and 40 guesses with the bonds half made, and refined the lowest, which it also tried at 24 other places. Another learned potential climbed from 32 copies of the lowest tops. DFT tried 4 of the lowest paths, and a lower one may exist. Moves between sites and conformers are taken to be faster than the step. One calculator jumped between all these structures, which is the likely cause of any warning on its trajectory's energy.", "known_errors": ["Against 15 barriers of small molecules on Ru, Rh, Ir and NiAl, derived from measurements (three are those of functionals that match molecular beams, one of them RPBE), the mean absolute error was 0.41 eV (46% of the mean size) in rev-vdW-DF2, 0.50 (55%) in r²SCAN+rVV10, 0.35 (39%) in optB88-vdW and 0.16 (18%) in RPBE. On average rev-vdW-DF2 put the 7 from the gas 0.56 eV (77%) too low, the 5 splittings on the surface 0.29 eV (31%) too low and the 3 recombinations 0.28 eV (22%) too high. In rev-vdW-DF2, 29 differences between them of over 0.2 eV (0.87 on average) were 58% off, and 86% had the right sign. So rev-vdW-DF2 missed our pass mark (0.2 eV and 25%, with differences under 50% off and 85% right in sign). RPBE met it. Trends between faces are barely tested. No measured case had a halogen, a precursor or a large ligand, or was on Mo or a silicide.", "A random 162 steps were searched again on PET-MAD alone, about three times as hard and from another seed. In rev-vdW-DF2 its top was over 0.1 eV lower (about 14% of a typical barrier) in 24, and that much higher in 11. Only 10 of the lower ones were converged saddles that lead to the products, and those were at most 0.5 eV lower.", "As a test of the program alone, VASP made r²SCAN+rVV10 single points on the same structures for 1099 steps of smaller fragments without spin. Its barriers differed from our DFT code's by a mean 0.004 eV (0.6% of their mean size), and by at most 0.03."], "outcome": "The top is a saddle that was converged on DFT's forces, with a negative curvature along its mode. DFT relaxations from its two sides gave the structures before and after it. Those could stop at 0.05 eV/Å, so either may be a shelf and no true minimum.", "top_above_the_reactants_eV": {"rev-vdW-DF2": 0.84, "r²SCAN+rVV10": 0.87, "optB88-vdW": 0.9, "RPBE": 1.02, "range": "0.18 eV, 20% of their mean size (0.06 eV without RPBE)"}, "reaction_energy_eV": {"rev-vdW-DF2": 0.5, "r²SCAN+rVV10": 0.54, "optB88-vdW": 0.49, "RPBE": 0.56, "range": "0.07 eV, 13% of their mean size (0.05 eV without RPBE)", "signs": "agree"}, "rates": {"about": "By transition-state theory, at kT/h over the highest in free energy of the top and the two sides, with no tunnelling, diffusion or count of equivalent paths. Where two fragments meet, a constant is per site, and is to be multiplied by both coverages. The adsorbate's atoms vibrate harmonically on a rigid slab, with imaginary modes and those under 50 cm⁻¹ raised to that, which understates the entropy of what is loosely bound.", "°C": [200, 300, 400], "forward": {"rev-vdW-DF2_zero_point_change_to_the_top_eV": -0.16, "rev-vdW-DF2_prefactor_over_the_top_at_300_°C_per_s": "1.0e+12", "log10_rate_constant_per_s": {"rev-vdW-DF2": [4.7, 6.0, 6.9], "r²SCAN+rVV10": [4.4, 5.7, 6.7], "optB88-vdW": [4.1, 5.5, 6.5], "RPBE": [2.7, 4.4, 5.5], "range": [2.0, 1.6, 1.4], "range_without_RPBE": [0.6, 0.5, 0.4]}}, "backward": {"rev-vdW-DF2_zero_point_change_to_the_top_eV": -0.03, "rev-vdW-DF2_prefactor_over_the_top_at_300_°C_per_s": "2.7e+12", "log10_rate_constant_per_s": {"rev-vdW-DF2": [9.1, 9.7, 10.1], "r²SCAN+rVV10": [9.3, 9.9, 10.3], "optB88-vdW": [8.4, 9.1, 9.6], "RPBE": [7.8, 8.6, 9.2], "range": [1.5, 1.3, 1.1], "range_without_RPBE": [0.9, 0.8, 0.7]}}}, "in_rev-vdW-DF2": {"apart": {"CH3NC*": "C to 1 Si and 2 Ti; N to 1 Ti", "CH2NC*": "C to 1 Si and 2 Ti; N to 1 Ti", "H*": "H to 2 Ti"}, "along_the_path": {"before": {"eV_against_the_top_on_the_structures_mesh": -0.86, "parting_C3–H5_Å": 1.1, "bonded": "C to 1 Si and 2 Ti; N to 1 Ti"}, "top": {"eV_against_the_top_on_the_structures_mesh": 0.0, "parting_C3–H5_Å": 1.74, "bonded": "C to 1 Si and 2 Ti; N to 1 Ti; C to 1 Ti; H to 1 Si and 1 Ti"}, "after": {"eV_against_the_top_on_the_structures_mesh": -0.05, "parting_C3–H5_Å": 2.19, "bonded": "C to 1 Si and 2 Ti; N to 1 Ti; C to 1 Ti; H to 1 Si and 1 Ti"}}, "at_the_top": {"bonds_to_the_slab_Å": {"C1–Si(s)": [1.98], "C1–Ti(s)": [2.02, 2.25], "N2–Ti(s)": [2.06], "C3–Ti(s)": [2.32], "H5–Ti(s)": [1.82], "H5–Si(s)": [1.87]}, "own_bonds_Å": {"C1–N2": 1.34, "N2–C3": 1.37, "C3–H4": 1.09, "C3–H6": 1.1}, "bader_charge_e": -1.62, "bader_charges_e": {"C1": -0.55, "N2": -1.21, "C3": 0.31, "H4": 0.06, "H5": -0.27, "H6": 0.04}, "work_function_eV": {"clean": 4.38, "with_it": 4.38}, "d_band_centre_of_the_bonded_atoms_when_clean_eV": 1.09, "largest_move_of_a_slab_atom_Å": 0.17, "wavenumbers_cm-1": "735i 140 237 287 362 391 477 516 625 863 987 1047 1121 1349 1428 1465 2932 3073", "structure_Å": "C1 0.00 0.00 1.02; N2 -0.67 0.82 1.84; C3 -0.40 2.12 2.19; H4 -1.08 2.53 2.94; H5 -1.01 3.22 1.00; H6 0.64 2.46 2.24; Ti(s) -0.11 -1.25 -0.56; Ti(s) -1.09 1.69 0.02; Si(s) 1.64 0.53 0.04; Si(s) -1.67 4.16 -0.48"}}, "run_times": ["a search for a fragment's poses with the learned potential PET-MAD (78 atoms): 552 s on 16 vCPUs (AMD EPYC).", "a search for a step's saddles with the learned potential PET-MAD (78 atoms): 785 s on 16 vCPUs (Intel Xeon).", "rev-vdW-DF2 search for a saddle and its ends in our DFT code, with the learned potential PET-MAD choosing the steps, 2 runs (78 atoms): 279 to 1,347 s each on 16 vCPUs (AMD EPYC, Intel Xeon).", "rev-vdW-DF2 relaxation of a slab in our DFT code (72 atoms): 31 s on 16 vCPUs (AMD EPYC).", "rev-vdW-DF2 single point on a slab in our DFT code, with a search for lower electronic states, 3 runs (72 to 78 atoms): 14 to 344 s each on 16 vCPUs (AMD EPYC, Intel Xeon).", "r²SCAN+rVV10 single point on a slab in our DFT code, with a search for lower electronic states, 2 runs (72 to 78 atoms): 104 to 206 s each on 16 vCPUs (AMD EPYC, Intel Xeon).", "optB88-vdW single point on a slab in our DFT code, with a search for lower electronic states, 2 runs (72 to 78 atoms): 31 to 72 s each on 16 vCPUs (AMD EPYC, Intel Xeon).", "RPBE single point on a slab in our DFT code, with a search for lower electronic states, 2 runs (72 to 78 atoms): 40 to 41 s each on 16 vCPUs (Intel Xeon).", "searches for saddles and their ends with a learned potential, and not DFT (78 atoms): 33 s on one shared H100.", "rev-vdW-DF2 force constants of an adsorbate by finite differences in our DFT code (78 atoms): 707 s on 16 vCPUs (Intel Xeon)."]}